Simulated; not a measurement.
{"formula": "Ca4Te3", "space_group": "R-3m", "property": "one free layer's structure and bands, and the energy to peel it off the crystal", "method": {"name": "r²SCAN+rVV10", "program": "dft", "known_error": "In our tests its exfoliation energies lay within the wide scatter of measurements for three crystals and 35% under the one measurement for a fourth, and of gapless layers only graphene has been compared, whose work function it put 0.3 eV too low."}, "notes": ["The layer's values leave out spin–orbit coupling.", "The layer was relaxed with about 14 Å of vacuum between its images, keeping its symmetry, and wasn't tested for distortions or unstable vibrations. Its cell is converged to about 0.3% by its stress, with any steps made between relaxations in fixed cells.", "The space group and the ground state are the bulk crystal's, as are the sizes of the errors in the later notes, though their warnings about the method hold for the layer too."], "caution": "Some of these results are doubtful; see the notes after them.", "values": {"exfoliation_energy_meV_per_Å2": 85.4, "exfoliation_energy_meV_per_atom": 205, "layer_band_gap_eV": 0.0, "layer_states_at_fermi_level_per_eV_per_atom": 0.57, "layer_work_function_eV": 3.75, "layer_magnetic_order": "none", "layer_thickness_between_outermost_nuclei_Å": 11.27, "layer_strain_when_freed_percent": -0.7, "layer_spacing_in_the_crystal_Å": 14.36, "shortest_contact_between_layers_Å": 4.07}, "structure": {"free_layer": {"layer_group_in_its_standard_setting": "p-3m1", "cell": {"a": 4.376, "b": 4.376, "gamma": 120.0}, "columns": ["element", "x", "y", "height_Å"], "atoms": [["Ca", 0.0, 0.0, -5.637], ["Ca", 0.6667, 0.3333, -1.851], ["Ca", 0.3333, 0.6667, 1.851], ["Ca", 0.0, 0.0, 5.637], ["Te", 0.3333, 0.6667, -3.75], ["Te", 0.0, 0.0, 0.0], ["Te", 0.6667, 0.3333, 3.75]], "relaxed_in": "r²SCAN+rVV10"}, "bulk_crystal": {"cell": {"a": 4.407, "c": 43.092}, "sites": [["Ca", "6c", 0, 0, 0.1297], ["Ca", "6c", 0, 0, 0.3763], ["Te", "3a", 0, 0, 0], ["Te", "6c", 0, 0, 0.2469]], "relaxed_in": "r²SCAN+rVV10", "starting_structure": "a calculated one from the Alexandria database"}}, "ground_state": {"method": "r²SCAN+rVV10", "program": "dft", "energy_above_hull_meV_per_atom": 70, "magnetic_order": "none"}, "notes_on_the_results": {"notes": ["Those differ slightly, which adds to the error of any difference between the runs, and can by itself fail a check.", "The shortest contact between the crystal's layers is Ca–Ca, which may be partly a chemical bond, unlike those in the van der Waals crystals of our tests."]}, "run_times": {"this_property": ["r²SCAN+rVV10 single point, 5 runs (7 atoms, 845 k-points): 11 to 20 s each on 16 vCPUs (AMD EPYC), summing to 69 s.", "r²SCAN+rVV10 single point, 2 runs (7 atoms, 169 k-points, cell with vacuum): 24 to 25 s each on 4 vCPUs (AMD EPYC).", "r²SCAN+rVV10 relaxation in a fixed cell, 3 runs (7 atoms, 169 k-points, cell with vacuum): from 26 s (3 steps) to 28 s (4 steps) on 16 vCPUs (AMD EPYC), summing to 80 s.", "r²SCAN+rVV10 single point with band energies (7 atoms, 169 k-points, bands at 77 k-points, cell with vacuum): 18 s on 16 vCPUs (AMD EPYC).", "Together these used 48 vCPU-minutes."]}}